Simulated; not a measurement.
{"formula": "Rb2ZnBiH", "space_group": "P2_1/m", "property": "refractive index and optical absorption", "method": {"name": "r²SCAN+rVV10 by independent particles, moved to HSE06's gap, without excitons, local fields, phonons or spin–orbit coupling", "program": "dft", "known_error": "In our tests on 54 crystals with direct gaps over 1.2 eV, it missed the refractive index measured below the gap by 3% on average, while Abbe numbers were about a quarter too high, and absorption near the edge was often only half the measured."}, "notes": ["If p, d or f levels of Bi form a band edge, spin–orbit coupling mixes them, which can shrink the spread between polarisations.", "The onsets share the error of HSE06's gap. In our tests on 56 compounds of Tl, Pb or Bi, HSE06 without spin–orbit coupling missed the measured gap by 0.5 eV on average, and was usually too wide.", "Coordinates of k are in the reciprocal axes of the conventional cell.", "The remaining notes are on the crystal's structure and ground state.", "Without spin–orbit coupling, the gap in r²SCAN+rVV10 of a compound of Pb, Bi or Po can be far wider than the real one, as it is in PbTe and Bi₂Te₃.", "With spin–orbit coupling a gap in r²SCAN+rVV10 is usually too narrow, so it needn't be nearer the real one than the gap without."], "caution": "Some of these results are doubtful; see the notes after them.", "values": {"refractive_index_at_long_wavelengths": 2.57, "electronic_permittivity": 6.71, "refractive_index_at_589_nm": 3.3, "refractive_index_at_589_nm_by_polarisation": {"perpendicular to the bc plane": 2.81, "along c": 2.92, "along b": 4.16}, "birefringence_at_long_wavelengths": 0.795, "birefringence_at_589_nm": 1.346, "abbe_number": null, "onset_of_direct_absorption_at_1_per_μm_eV": 1.72, "onset_above_band_gap_eV": 0.03, "onset_of_direct_absorption_at_10_per_μm_eV": 1.86, "direct_absorption_at_589_nm_per_μm": 8.1, "efficiency_of_an_ideal_solar_cell_0.5_μm_thick_by_direct_absorption_percent": 28.0}, "structure": {"cell": {"a": 7.374, "b": 4.573, "c": 10.222, "beta": 108.92}, "sites": [["Rb", "2e", 0.2013, 0.25, 0.4014], ["Rb", "2e", 0.2149, 0.25, 0.9614], ["Zn", "2e", 0.5502, 0.25, 0.7646], ["Bi", "2e", 0.6528, 0.25, 0.2861], ["H", "2e", 0.7904, 0.25, 0.8287]], "relaxed_in": "r²SCAN+rVV10", "starting_structure": "a calculated one from the Alexandria database"}, "ground_state": {"method": "r²SCAN+rVV10", "program": "dft", "energy_above_hull_meV_per_atom": 27, "magnetic_order": "none"}, "notes_on_the_results": {"notes": ["Every transition is moved up by 0.31 eV, which makes the least direct gap 1.72 eV, as in HSE06. The band gap in HSE06 is 1.69 eV, and without phonons nothing is absorbed between the two.", "The transition across r²SCAN+rVV10's least direct gap, at the zone-boundary point k = (0.5, 0, 0), is allowed: its Kane energy 2|p|²/m is 6.96 eV, as a mean over polarisations.", "Some polarisation reaches 1 per μm at 1.72 eV, and at 2.22 eV all of them do, a spread of 0.50 eV. The first polarisation lies along b and the last nearly perpendicular to the bc plane, 90° apart.", "Up to 9 eV, the mean ε₂, smoothed by 0.1 eV, has peaks of 9.9 at 2.5 eV and 3.7 at 7.1 eV.", "Light of 589 nm lies above the direct gap, so the index there is the real part of a complex one, which we haven't tested and which can change fast with the wavelength. The mean index rises by 0.0387 from 656 to 486 nm, for an Abbe number of 59.5, which doesn't count, since the crystal absorbs at or near those wavelengths.", "The mean indices, the absorption, its onsets and the efficiency are from n and k averaged over the three principal polarisations, whose permittivities are the eigenvalues of the complex tensor. The electronic permittivity is the mean of those eigenvalues in the static limit, and so needn't be the mean index squared. At 589 nm the three polarisations have indices of 2.81, 2.92 and 4.16, and coefficients 4πk/λ of 0.55, 0.17 and 24 per μm. The onsets that are given for single polarisations are for linear ones, which needn't be these. Where the polarisations differ much, a real film or powder can be far from their mean, depending on its grains' size and orientation.", "Sunlight (AM1.5G) offers 22.8 mA/cm² above the band gap of 1.69 eV, of which a film 500 nm thick on a mirror, with no reflection at its front, absorbs 21.9. With only the radiative loss of a perfect absorber with that gap, a film's efficiency would be 28.0%.", "Spin–orbit coupling, which is left out, narrows the least direct gap by 0.28 eV, and may move the onsets by as much. The absorption at 589 nm could then be much stronger."]}, "run_times": {"this_property": ["HSE06 single point with band energies (10 atoms, 50 k-points, bands at 9 k-points): 16 s on 16 vCPUs (AMD EPYC).", "r²SCAN+rVV10 single point with independent-particle optics (10 atoms, 50 k-points, 103 bands, k·p interpolation between the k-points): 54 s on 4 vCPUs (Intel Xeon).", "r²SCAN+rVV10 single point with independent-particle optics (10 atoms, 50 k-points, 1 k-point for the optics, 17 empty bands): 39 s on 4 vCPUs (Intel Xeon).", "Together these used 10 vCPU-minutes."]}}